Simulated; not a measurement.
{"formula": "LiCuF3", "space_group": "Cc", "property": "magnetic ordering temperature, exchange couplings and magnons", "method": {"name": "r²SCAN+U (U = 3 eV on Cu) fit to collinear orders' energies, with a classical Monte Carlo", "program": "The DFT code and UppASD 6.0.2", "known_error": "Our tests had too few crystals with such spins to give its error."}, "notes": ["The couplings are from the energies of collinear orders, with the relaxed crystal held. 15 runs were made, in cells of up to 40 atoms. The k-meshes have 24 to 48 points.", "The Curie–Weiss temperature is much rougher than an ordering temperature, and can have the wrong sign where couplings compete.", "With the same couplings, quantum spins S would have mean-field and Curie–Weiss temperatures (S + 1)/S times as large as these classical ones.", "With a U the couplings and magnons may still be too strong. Classical spins order too low, which can hide that in the temperature.", "The remaining notes are on the crystal's structure and ground state.", "In our tests on five chlorides and bromides, the gap in r²SCAN with a U was up to 1.5 eV too narrow. We have tested no fluoride, whose gap may be several eV too narrow.", "r²SCAN+U can choose the wrong magnetic order, or give one to a crystal that really has none.", "With a U, an order of the d orbitals can distort a crystal far more than it really does."], "structure": {"cell": {"a": 8.855, "b": 5.028, "c": 5.718, "beta": 125.73}, "sites": [["Li", "4a", 0, 0.239, 0], ["Cu", "4a", 0.1977, 0.2533, 0.6106], ["F", "4a", 0.1061, 0.0371, 0.8473], ["F", "4a", 0.2599, 0.4211, 0.3102], ["F", "4a", 0.4462, 0.0929, 0.8394]], "relaxed_in": "r²SCAN+U (U = 3 eV on Cu)", "starting_structure": "a calculated one from the Alexandria database"}, "values": {"neel_temperature_K": null}, "ground_state": {"method": "r²SCAN+U", "program": "dft", "energy_above_hull_meV_per_atom": 14, "magnetic_order": "antiferromagnetic"}, "notes_on_the_results": {"notes": ["Without a U, this fit gave KCuF₃ five times its measured temperature, so with spins on Cu none of the figures below is given as a value.", "They are fitted to E = −Σ J e·e over pairs of unit vectors, so a positive J favours parallel spins. There are 7 couplings, out to 5.4 Å, which take in those of longer bonds. Of the couplings, 1 is too small to tell from none, and taken as none. The fit has no separate term for one bond within that reach, at 5.39 Å, so its coupling is either missing or taken in by others. The fit misses the energies by 0.02 meV per spin, where those energies span 9.2 meV per spin. The spins are Cu 1.0 μB, by the orders' net moments.", "The chief couplings in meV, each with the first atom's number of such neighbours and how their spins lie: Cu–Cu −3.38 (2 at 3.60 Å, opposed), +0.56 (2 at 3.79 Å, parallel), +0.66 (2 at 3.83 Å, parallel), −0.23 (2 at 5.09 Å, opposed), +0.16 (2 at 5.09 Å, opposed), −0.16 (2 at 5.39 Å, opposed).", "All of one atom's couplings add up to: Cu +9.65 meV. In such a sum each counts as positive where it favours this order. In the model, parallel spins lie 7.2 meV per spin above this order, with the structure held.", "In the model this order is stable against every small turn, so no spiral, canting or other order lies lower.", "In a classical Monte Carlo (UppASD) it orders at 23 K, against 37 K in mean field. The Curie–Weiss temperature is −19 K for these classical spins.", "Magnons, by UppASD's linear spin-wave theory without anisotropy: their band is 24 meV wide, and long waves travel at 7.9 km/s in the fastest direction and 3.5 in the slowest.", "The remaining notes are on the crystal's structure and ground state.", "The crystal's relaxation began in space group R3c with 10 atoms in the primitive cell, and didn't keep that symmetry."]}, "run_times": {"this_property": ["r²SCAN+U single point, 3 runs (20 atoms, 48 k-points, spin-polarised): 27 to 36 s each on 4 vCPUs (Intel Xeon), summing to 99 s.", "r²SCAN+U single point, 12 runs (spin-polarised): from 16 s to 32 s (both of those: 40 atoms, 24 k-points) on 16 vCPUs (Intel Xeon), summing to 4.8 min.", "UppASD, classical Heisenberg Monte Carlo temperature scan with the model's ground state and spin waves (4 spins and 24 couplings per cell, supercells of some thousands of spins): 17 s on 16 vCPUs (Intel Xeon).", "Together these used 87 vCPU-minutes."]}}